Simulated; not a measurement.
{"property": "adsorption energy", "adsorbate": "Zr(NMe2)4", "adsorbate_name": "tetrakis(dimethylamido)zirconium", "adsorbate_formula": "C8H24N4Zr", "surface": "bare Rh(111)", "series": ["Adsorption of compounds of Zr on bare Rh(111), changing the ligands", "Adsorption of the compounds M(NMe2)4 on bare Rh(111), changing the central atom M", "Adsorption of Zr(NMe2)4 on the close-packed faces of bare metals, changing the metal"], "definition": "The energy of the slab with one adsorbate, less those of the relaxed clean slab and the free adsorbate, so that a negative one means binding. It has no zero-point, thermal or spin–orbit term.", "method": "Plane-wave PAW DFT, with a dipole correction and Gaussian smearing of 0.2 eV, extrapolated to none. r²SCAN+rVV10 relaxed the slabs at a cutoff of 570 eV with a shifted 2×2 mesh, and their energies are single points with a Γ-centred 3×3 mesh. rev-vdW-DF2 and vdW-DF2 each relaxed the lowest structure and its references again, with no search of its own (so a looser form may be lower in it) and with the slab scaled to its own lattice, at 510 eV (570 for vdW-DF2). The free adsorbate is in a box, at Γ with 0.01 eV of smearing, relaxed from a conformer that the learned potential OrbMol chose. The DFT code's cutoffs are the middle of a smooth edge, and its single points have its search for lower electronic states. The slab's runs have no spin, though r²SCAN+rVV10 would lower the clean one's free energy at this smearing by 0.10 eV by making it magnetic, which is probably an artefact.", "slab": "The slab was cut from the bulk crystal, with 4 atomic layers. The lowest 2 are held at the bulk's places. Its cell has 64 Rh, and one adsorbate on one side, which is 1.01 per nm².", "search": "The learned potential PET-MAD with D3 and another learned potential proposed poses from 240 starts and 48 further moves. DFT took a few steps in 10 trials, and went on to relax 2. The search was for the whole molecule, and didn't look for its reactions, whose products may lie much lower. Starts were put in contact, so a barrier may lie between the gas and a structure here.", "known_errors": "Against 16 measured energies of NH₃ and small organic molecules on Cu, Ag, Au and Pt, r²SCAN+rVV10 failed our check. It missed them by 0.22 eV on average (31% of their mean), always binding too strongly, and changes between like cases by 0.22 eV (42%). The other methods' errors in the energies were 11% in rev-vdW-DF2, 34% in vdW-DF2 and 55% in RPBE (4 cases). None of those adsorbates had Zr. Against the RPA on its own structures, on Cu, Ru, Mo and TiN, r²SCAN+rVV10 bound molecules more strongly by 0.42 eV on average (44%, in 38 cases), and atoms and radicals by 0.45 eV (12%, in 17). rev-vdW-DF2 did so by 21% and 13%. In 70 random cases, two searches that were at least as thorough as this one differed by over 0.05 eV in five (by up to 1.2 eV, or about 50%), and in a sixth only one of them found a minimum with the molecule whole. So a lower structure is missed in a few per cent or more. In 25 cases, 1.3 to 2 times the area moved the energy by 0.02 eV on average (1%), and 0.19 at most. On ten metallic faces two more held layers moved CO's and O's energies by 0.06 eV on average (2%), and by 0.13 at most.", "adsorption_energy_eV": {"r²SCAN+rVV10": -4.21, "rev-vdW-DF2": -3.48, "vdW-DF2": -2.15}, "agreement": "The 3 functionals agree on the sign. They span 2.06 eV, or 49% of r²SCAN+rVV10's value.", "log10_of_the_desorption_rate_per_s": {"about": "Only an estimate, which takes the binding energy for the barrier. Its prefactor of 1e16 per second is assumed, and could be off by two or three powers of ten. Each 0.1 eV of error in the energy is about another, and r²SCAN+rVV10 mostly binds too strongly, so the true rate is probably higher, and may lie outside the range. A reaction may come first.", "150 °C": {"r²SCAN+rVV10": -34, "range_over_the_functionals": [-34, -10]}, "300 °C": {"r²SCAN+rVV10": -21, "range_over_the_functionals": [-21, -3]}}, "in_r²SCAN+rVV10": {"geometry": {"about": "A bond here is a distance within 0.4 Å of the sum of two covalent radii, or 0.3 Å with H.", "binding": "Its Zr is bonded to 3 Rh of the surface; 3 of its N are each bonded to 1 Rh of the surface.", "bonds_to_the_surface": {"adsorbate Zr (which had bonds to 4 N) to surface Rh": {"ang": [2.77, 2.83, 2.83], "bond_index_ICOBI": [0.38, 0.28, 0.28]}, "adsorbate N (which had bonds to 2 C and 1 Zr) to surface Rh": {"ang": [2.16, 2.17, 2.18], "bond_index_ICOBI": [0.37, 0.37, 0.36]}}, "height_of_its_lowest_N_over_the_outermost_Rh_ang": 2.3, "its_most_changed_bonds_free_and_adsorbed_ang": {"Zr–N": [[2.058, 2.165], [2.058, 2.164], [2.059, 2.165], [2.058, 2.109]], "C–N": [[1.443, 1.464], [1.443, 1.464], [1.443, 1.461], [1.448, 1.461]], "C–H": [[1.101, 1.113], [1.101, 1.112], [1.101, 1.112], [1.101, 1.112]]}, "largest_move_in_the_slab_but_for_H_ang": {"Rh": 0.26}, "shortest_distance_to_its_periodic_images_ang": 2.73}, "parts_of_the_energy_eV": {"straining_the_slab": 0.64, "straining_the_adsorbate": 1.12, "between_its_periodic_images_without_the_slab": -0.07, "joining_the_two_in_those_shapes": -5.9}, "rVV10's_term_within_the_whole_eV": -1.5, "bader_charges_e": {"net_on_the_adsorbate's_atoms": 0.23, "at_its_closest_bonds_before_and_after": {"adsorbate Zr (which had bonds to 4 N)": [2.36, 2.24], "adsorbate N (which had bonds to 2 C and 1 Zr)": [-1.26, -1.14], "surface Rh": [-0.06, -0.04]}}, "dipole_of_the_free_adsorbate_debye": 0.03, "work_function_clean_and_covered_eV": [5.23, 3.36], "d_band_centre_of_the_clean_site_from_the_fermi_level_eV": {"Rh": -1.91}, "other_relaxed_structures": [{"binding": "Its Zr is bonded to 3 Rh of the surface; 3 of its N are each bonded to 1 Rh of the surface.", "closest_bonds": ["adsorbate Zr (which had bonds to 4 N) to surface Rh, 2.77 Å", "adsorbate Zr (which had bonds to 4 N) to surface Rh, 2.83 Å"], "energy_from_the_same_zero_eV": -4.16}], "structure": {"about": "In Å, from the slab's nearest atom, with z along the outward normal.", "cell_ang": [[10.714, 0.0, 0.0], [-5.357, 9.279, 0.0], [0.0, 0.0, 30.0]], "adsorbate": ["Zr -1.45 0.81 2.29", "C -2.42 0.24 5.41", "N -1.53 0.76 4.40", "C -0.41 1.42 5.04", "H -1.92 -0.49 6.06", "H -2.81 1.04 6.07", "H -3.28 -0.26 4.96", "H -0.74 2.25 5.69", "H 0.29 1.83 4.32", "H 0.16 0.72 5.68", "C -3.39 -1.67 2.53", "N -3.32 -0.27 2.13", "C -4.57 0.38 2.53", "H -4.22 -2.19 2.01", "H -2.48 -2.21 2.29", "H -3.59 -1.75 3.61", "H -4.58 1.44 2.28", "H -4.74 0.26 3.61", "H -5.44 -0.09 2.02", "C -2.61 3.65 2.60", "N -1.42 2.96 2.10", "C -0.26 3.75 2.52", "H -3.52 3.12 2.31", "H -2.68 4.67 2.17", "H -2.57 3.73 3.69", "H 0.68 3.25 2.27", "H -0.25 4.73 2.01", "H -0.30 3.95 3.60", "C 1.68 0.37 2.54", "N 0.43 -0.25 2.10", "C 0.42 -1.62 2.60", "H 1.72 1.43 2.29", "H 1.83 0.23 3.62", "H 2.55 -0.11 2.03", "H -0.49 -2.15 2.31", "H 1.27 -2.20 2.18", "H 0.51 -1.63 3.70"], "nearest_atoms_of_the_slab": ["Rh 0.00 0.00 0.00", "Rh -1.43 2.45 -0.01", "Rh -2.83 0.01 0.02", "Rh -0.07 4.71 -0.25", "Rh -4.11 -2.29 -0.25", "Rh -5.47 0.05 -0.25", "Rh 2.63 0.05 -0.25", "Rh -2.78 4.72 -0.26", "Rh 1.27 -2.30 -0.26", "Rh -4.13 2.39 -0.24", "Rh -1.42 -2.30 -0.25", "Rh 1.28 2.38 -0.25", "Rh -6.77 -2.27 -0.25", "Rh 2.61 4.68 -0.24", "Rh -6.78 2.38 -0.25", "Rh -0.09 -4.59 -0.25"]}}, "as_the_other_functionals_relaxed_it": {"rev-vdW-DF2": {"lattice_longer_by_percent": 0.6, "bond_from_its_Zr_to_Rh_ang": 2.79}, "vdW-DF2": {"lattice_longer_by_percent": 4.3, "binding": "Its Zr is bonded to 1 Rh of the surface; 3 of its N are each bonded to 1 Rh of the surface.", "bond_from_its_Zr_to_Rh_ang": 2.9}}, "orbital_levels_from_the_vacuum_eV": {"about": "An empty level within 1.2 eV of the vacuum is left out.", "r²SCAN+rVV10": {"free_adsorbate": {"highest_filled": -4.71}}}, "runs_below": "They are those on the slab with its adsorbate, and any that ran out of memory. The references' had like inputs, and are left out with their warnings. The first steps were stopped after six on purpose, which the DFT code can call a failure.", "run_times": ["run in the DFT code that needed more memory, 2 runs: 66 to 487 s each on 8 vCPUs (AMD EPYC).", "relaxations with a learned potential, and not DFT (101 atoms): 45 s on one shared H100.", "search for poses with the learned potential PET-MAD-S 1.6.0 and D3 (101 atoms): 1,387 s on 16 vCPUs (AMD EPYC).", "r²SCAN+rVV10 first steps from several poses in the DFT code, 3 runs (101 atoms): 795 to 3,723 s each on 8 vCPUs (AMD EPYC, Intel Xeon).", "r²SCAN+rVV10 relaxation, 2 runs (101 atoms): 88 to 310 s each on 8 vCPUs (AMD EPYC, Intel Xeon).", "r²SCAN+rVV10 single point (101 atoms): 1,140 s on 16 vCPUs (Intel Xeon).", "r²SCAN+rVV10 single point (101 atoms): 425 s on 8 vCPUs (AMD EPYC).", "rev-vdW-DF2 relaxation (101 atoms): 250 s on 8 vCPUs (Intel Xeon).", "rev-vdW-DF2 single point (101 atoms): 138 s on 8 vCPUs (AMD EPYC).", "vdW-DF2 relaxation (101 atoms): 703 s on 8 vCPUs (Intel Xeon).", "vdW-DF2 single point (101 atoms): 174 s on 16 vCPUs (Intel Xeon)."]}